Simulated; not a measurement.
{"formula": "Ca3Rh2As3", "space_group": "Cmcm", "property": "Bader charges", "method": {"name": "r²SCAN, with Bader's analysis of the density", "program": "our DFT code", "known_error": "In our tests on over 100 crystals, our DFT code's and VASP's mean charges of an element differed by 0.01 e in the median, and by about 0.3 e at most, in perchlorates, where our DFT code's match a calculation with all the electrons."}, "notes": ["Sites are numbered by element in the order of the structure's list, and are given only where an element's atoms differ by 0.05 e or more.", "A Bader charge is not an oxidation state: in a salt it's usually smaller, and in an alloy it also counts how the atoms share the space.", "Our own script averages the atoms' charges, and gives any maximum of the density on a bond between two like atoms of a non-metal or metalloid to those atoms.", "Electrons between the atoms, as in an electride, count as an atom's unless the density has a maximum there."], "caution": "The crystal's structure or ground state is in some doubt; see the notes after the results.", "structure": {"cell": {"a": 4.298, "b": 10.694, "c": 14.224}, "sites": [["Ca", "4c", 0, 0.138, 0.25], ["Ca", "8f", 0, 0.4168, 0.1108], ["Rh", "8f", 0, 0.2944, 0.5952], ["As", "4c", 0, 0.8334, 0.25], ["As", "8f", 0, 0.1276, 0.0371]], "relaxed_in": "r²SCAN", "starting_structure": "a calculated one from the Alexandria database"}, "values": {"mean_charges_e": {"Ca": 1.38, "Rh": -0.75, "As": -0.88}, "charges_of_unlike_sites_e": {"As1": -1.4, "As2": -0.62}, "mean_basin_volumes_Å3": {"Ca": 13.7, "Rh": 22.7, "As": 25.6}}, "ground_state": {"method": "r²SCAN", "program": "our DFT code", "energy_above_hull_meV_per_atom": 75, "magnetic_order": "none"}, "notes_on_the_results": {"notes": ["The remaining notes are on the crystal's structure and ground state.", "Started from a learned potential's guess instead, DFT relaxes the crystal into another form, with space group Cmcm and 20.59 Å³ per atom, which is 10 meV per atom lower, and which the energy above the hull doesn't count."]}, "run_times": {"this_property": ["Our DFT code, r²SCAN single point with Bader charges (16 atoms, 288 k-points): 10 s on 16 vCPUs (AMD EPYC)."]}}